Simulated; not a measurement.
{"material": "Mo₀.₇₅W₀.₂₅S₂ on SiH", "family": "stacked monolayers of unlike semiconductors", "design": {"first": "SiH", "second": "Mo0.75W0.25S2"}, "what": "The band offsets of one monolayer on another. The barrier for an electron is the second sheet's conduction edge less the first's, and for a hole the first's valence edge less the second's. Where a sheet's two faces are of different elements, the one named last faces the other sheet. A polar sheet's free structure may be given either way up. No sheet's stability was tested. Structures are Cartesian, in Å.", "method": "Each free sheet is relaxed in r²SCAN+rVV10 within its structure type, after a rough relaxation in PBEsol. Its band edges against the vacuum are HSE06's, with r²SCAN's shift by spin–orbit coupling. A slightly strained common cell, relaxed in r²SCAN+rVV10, adds the dipole that joining makes. It stands for a twisted or incommensurate stack, on which the spacing and binding depend. The sheets' mixing of states and screening of each other are left out, as are excitons, and an alloy is one ordered cell. All is in VASP, without spin polarisation.", "check_against_measurements": {"summary": "No barrier for electrons was scored against a measurement in this family. Five between dichalcogenides of Mo, W or Pt were missed by 0.07 eV on average (Baranowski 2017, Li 2021, Catanzaro 2023, Zhao 2024, Zhang 2025). The one that was found for another sheet, from MoS₂ into BN, is converted from two measurements for holes that disagree (Xing 2020, Huberich 2026), and the calculation is 1.3 eV under their mean. The barrier for holes failed its check, mostly through doubtful measurements that it missed by up to 2.8 eV, as from WSe₂ into SnS₂ (Zribi 2019). It was 0.4 to 0.5 eV too small into BN from three dichalcogenides (Ulstrup 2019, Sushko 2020, Magorrian 2022), and 0.4 too large from MoSe₂ into PbI₂ (Xiao 2020). From WS₂ into GaS it is 0.97 eV, against 0.58 for stoichiometric GaS and 0.92 for a sulphur-poor film (Lu 2021). The least change below is a guess from those misses. No binding energy was checked.", "properties": {"barrier for electrons": {"bar": "unchecked", "least_change_taken_as_resolved": "0.6 eV"}}, "failed": {"barrier for holes": "an error in a change of 1.12 eV, against a bar of 0.35 and 1.07 for predicting no change, mostly through three doubtful measurements among nine"}}, "first": {"name": "SiH", "formula": "SiH", "structure_type": "a honeycomb capped on both sides", "edges_against_the_facing_vacuum_eV": {"r2SCAN": {"valence": -5.288, "conduction": -2.831}, "HSE06": {"valence": -5.566, "conduction": -2.642}, "HSE06_with_spin_orbit_shift": {"valence": -5.55, "conduction": -2.643}}, "edges_in_this_cell's_zone": ["Γ", "M"], "gap_eV": 2.907, "least_direct_gap_eV": 3.195, "vacuum_rise_from_far_to_facing_side_eV": -0.0, "before_relaxing": {"symbols": ["H", "Si", "Si", "H"], "cell": [[3.7074, 0.0, 0.0], [-1.8537, 3.210703, 0.0], [0.0, 0.0, 17.428893]], "positions": [[0.0, 0.0, 7.0], [0.0, 0.0, 8.42], [-0.0, 2.140468, 9.008893], [-0.0, 2.140468, 10.428893]]}, "relaxed": {"symbols": ["H", "Si", "Si", "H"], "cell": [[3.856507, 0.0, 0.0], [-1.928253, 3.339833, 0.0], [0.0, 0.0, 17.708693]], "positions": [[0.0, 0.0, 7.0], [0.0, 0.0, 8.491607], [0.0, 2.226555, 9.217086], [0.0, 2.226555, 10.708693]]}}, "second": {"name": "Mo0.75W0.25S2", "formula": "Mo3WS8", "structure_type": "trigonal prisms, with the metals ordered in a 2×2 cell", "edges_against_the_facing_vacuum_eV": {"r2SCAN": {"valence": -6.063, "conduction": -4.268}, "HSE06": {"valence": -6.303, "conduction": -4.122}, "HSE06_with_spin_orbit_shift": {"valence": -6.196, "conduction": -4.132}}, "edges_in_this_cell's_zone": ["K", "K"], "gap_eV": 2.064, "least_direct_gap_eV": 2.064, "vacuum_rise_from_far_to_facing_side_eV": 0.0, "before_relaxing": {"symbols": ["S", "Mo", "S", "S", "Mo", "S", "S", "Mo", "S", "S", "W", "S"], "cell": [[6.3142, 0.0, 0.0], [-3.1571, 5.468258, 0.0], [0.0, 0.0, 17.153204]], "positions": [[-0.0, 1.822753, 7.0], [0.0, 0.0, 8.576602], [-0.0, 1.822753, 10.153204], [-1.57855, 4.556881, 7.0], [-1.57855, 2.734129, 8.576602], [-1.57855, 4.556881, 10.153204], [3.1571, 1.822753, 7.0], [3.1571, 0.0, 8.576602], [3.1571, 1.822753, 10.153204], [1.57855, 4.556881, 7.0], [1.57855, 2.734129, 8.576602], [1.57855, 4.556881, 10.153204]]}, "relaxed": {"symbols": ["S", "Mo", "S", "S", "Mo", "S", "S", "Mo", "S", "S", "W", "S"], "cell": [[6.349669, 0.0, 0.0], [-3.174834, 5.498974, 0.0], [0.0, 0.0, 17.115936]], "positions": [[0.002438, 1.834399, 7.001207], [-3.170105, 5.496244, 8.557968], [0.002438, 1.834399, 10.114729], [-1.587417, 4.582479, 7.0], [-1.587417, 2.754948, 8.557968], [-1.587417, 4.582479, 10.115936], [3.172396, 1.834399, 7.001207], [-0.00473, 5.496244, 8.557968], [3.172396, 1.834399, 10.114729], [1.587417, 4.579663, 7.001207], [1.587417, 2.749487, 8.557968], [1.587417, 4.579663, 10.114729]]}}, "alignment": "type II, with electrons in Mo₀.₇₅W₀.₂₅S₂ and holes in SiH, 1.45 eV apart", "barriers_from_first_into_second_eV": {"electron": -1.456, "hole": 0.613}, "stack": {"principal_strains": [[-0.0003, -0.0003], [0.0003, 0.0003]], "spacing_A": 2.678, "rigid_binding_meV_per_A2": 9.94, "rise_of_second_sheet_by_the_dipole_eV": 0.033, "before_relaxing": {"symbols": ["H", "Si", "Si", "H", "H", "Si", "Si", "H", "H", "Si", "Si", "H", "H", "Si", "Si", "H", "H", "Si", "Si", "H", "H", "Si", "Si", "H", "H", "Si", "Si", "H", "H", "Si", "Si", "H", "H", "Si", "Si", "H", "H", "Si", "Si", "H", "H", "Si", "Si", "H", "H", "Si", "Si", "H", "H", "Si", "Si", "H", "H", "Si", "Si", "H", "H", "Si", "Si", "H", "H", "Si", "Si", "H", "H", "Si", "Si", "H", "H", "Si", "Si", "H", "H", "Si", "Si", "H", "S", "Mo", "S", "S", "Mo", "S", "S", "Mo", "S", "S", "W", "S", "S", "Mo", "S", "S", "Mo", "S", "S", "Mo", "S", "S", "W", "S", "S", "Mo", "S", "S", "Mo", "S", "S", "Mo", "S", "S", "W", "S", "S", "Mo", "S", "S", "Mo", "S", "S", "Mo", "S", "S", "W", "S", "S", "Mo", "S", "S", "Mo", "S", "S", "Mo", "S", "S", "W", "S", "S", "Mo", "S", "S", "Mo", "S", "S", "Mo", "S", "S", "W", "S", "S", "Mo", "S", "S", "Mo", "S", "S", "Mo", "S", "S", "W", "S"], "cell": [[16.804885, 0.0, 0.0], [8.402442, 14.553457, 0.0], [0.0, 0.0, 23.605629]], "positions": [[17.247119, 3.829857, 7.0], [17.247119, 3.829857, 8.491607], [15.03595, 4.085181, 9.217086], [15.03595, 4.085181, 10.708693], [13.709248, 2.297914, 7.0], [13.709248, 2.297914, 8.491607], [11.49808, 2.553238, 9.217086], [11.49808, 2.553238, 10.708693], [10.171378, 0.765971, 7.0], [10.171378, 0.765971, 8.491607], [7.960209, 1.021295, 9.217086], [7.960209, 1.021295, 10.708693], [21.227223, 9.191657, 7.0], [21.227223, 9.191657, 8.491607], [19.016054, 9.44698, 9.217086], [19.016054, 9.44698, 10.708693], [17.689352, 7.659714, 7.0], [17.689352, 7.659714, 8.491607], [15.478184, 7.915038, 9.217086], [15.478184, 7.915038, 10.708693], [14.151482, 6.127771, 7.0], [14.151482, 6.127771, 8.491607], [11.940313, 6.383095, 9.217086], [11.940313, 6.383095, 10.708693], [10.613611, 4.595828, 7.0], [10.613611, 4.595828, 8.491607], [8.402443, 4.851152, 9.217086], [8.402443, 4.851152, 10.708693], [7.075741, 3.063886, 7.0], [7.075741, 3.063886, 8.491607], [4.864572, 3.319209, 9.217086], [4.864572, 3.319209, 10.708693], [3.53787, 1.531943, 7.0], [3.53787, 1.531943, 8.491607], [1.326702, 1.787266, 9.217086], [1.326702, 1.787266, 10.708693], [0.0, 0.0, 7.0], [0.0, 0.0, 8.491607], [14.593717, 0.255323, 9.217086], [14.593717, 0.255323, 10.708693], [21.669457, 13.021514, 7.0], [21.669457, 13.021514, 8.491607], [19.458288, 13.276837, 9.217086], [19.458288, 13.276837, 10.708693], [18.131586, 11.489571, 7.0], [18.131586, 11.489571, 8.491607], [15.920417, 11.744895, 9.217086], [15.920417, 11.744895, 10.708693], [14.593716, 9.957628, 7.0], [14.593716, 9.957628, 8.491607], [12.382547, 10.212952, 9.217086], [12.382547, 10.212952, 10.708693], [11.055845, 8.425686, 7.0], [11.055845, 8.425686, 8.491607], [8.844676, 8.681009, 9.217086], [8.844676, 8.681009, 10.708693], [7.517975, 6.893743, 7.0], [7.517975, 6.893743, 8.491607], [5.306806, 7.149066, 9.217086], [5.306806, 7.149066, 10.708693], [3.980104, 5.3618, 7.0], [3.980104, 5.3618, 8.491607], [18.573821, 5.617123, 9.217086], [18.573821, 5.617123, 10.708693], [15.035949, 13.787485, 7.0], [15.035949, 13.787485, 8.491607], [12.82478, 14.042809, 9.217086], [12.82478, 14.042809, 10.708693], [11.498079, 12.255543, 7.0], [11.498079, 12.255543, 8.491607], [9.28691, 12.510866, 9.217086], [9.28691, 12.510866, 10.708693], [7.960208, 10.7236, 7.0], [7.960208, 10.7236, 8.491607], [22.553925, 10.978923, 9.217086], [22.553925, 10.978923, 10.708693], [20.112992, 8.83224, 16.604422], [5.10782, 4.332259, 15.047661], [20.112992, 8.83224, 13.4909], [3.911046, 5.714173, 16.605629], [4.509433, 7.441567, 15.047661], [3.911046, 5.714173, 13.489693], [17.116729, 9.870176, 16.604422], [18.920774, 5.368695, 15.047661], [17.116729, 9.870176, 13.4909], [17.715982, 6.756368, 16.604422], [18.315234, 8.486261, 15.047661], [17.715982, 6.756368, 13.4909], [14.111247, 10.911305, 16.604422], [15.91096, 6.411325, 15.047661], [14.111247, 10.911305, 13.4909], [14.714187, 7.793239, 16.605629], [15.312573, 9.520632, 15.047661], [14.714187, 7.793239, 13.489693], [11.114984, 11.949241, 16.604422], [12.919029, 7.44776, 15.047661], [11.114984, 11.949241, 13.4909], [11.714237, 8.835433, 16.604422], [12.313489, 10.565326, 15.047661], [11.714237, 8.835433, 13.4909], [15.311596, 4.674109, 16.604422], [17.111309, 0.174129, 15.047661], [15.311596, 4.674109, 13.4909], [15.914536, 1.556043, 16.605629], [16.512923, 3.283436, 15.047661], [15.914536, 1.556043, 13.489693], [12.315333, 5.712045, 16.604422], [14.119378, 1.210564, 15.047661], [12.315333, 5.712045, 13.4909], [12.914586, 2.598237, 16.604422], [13.513839, 4.32813, 15.047661], [12.914586, 2.598237, 13.4909], [9.309852, 6.753174, 16.604422], [11.109564, 2.253194, 15.047661], [9.309852, 6.753174, 13.4909], [9.912791, 3.635108, 16.605629], [10.511178, 5.362501, 15.047661], [9.912791, 3.635108, 13.489693], [6.313588, 7.79111, 16.604422], [8.117633, 3.289629, 15.047661], [6.313588, 7.79111, 13.4909], [6.912841, 4.677302, 16.604422], [7.512094, 6.407196, 15.047661], [6.912841, 4.677302, 13.4909], [10.510201, 0.515979, 16.604422], [20.712356, 10.569455, 15.047661], [10.510201, 0.515979, 13.4909], [19.515582, 11.951369, 16.605629], [20.113969, 13.678762, 15.047661], [19.515582, 11.951369, 13.489693], [7.513938, 1.553914, 16.604422], [17.720424, 11.60589, 15.047661], [7.513938, 1.553914, 13.4909], [16.515632, 12.993563, 16.604422], [8.712443, 0.17, 15.047661], [16.515632, 12.993563, 13.4909], [4.508456, 2.595044, 16.604422], [14.710611, 12.64852, 15.047661], [4.508456, 2.595044, 13.4909], [13.513837, 14.030434, 16.605629], [5.709782, 1.204371, 15.047661], [13.513837, 14.030434, 13.489693], [18.317078, 3.63298, 16.604422], [11.718679, 13.684956, 15.047661], [18.317078, 3.63298, 13.4909], [2.111446, 0.519172, 16.604422], [2.710698, 2.249065, 15.047661], [2.111446, 0.519172, 13.4909], [8.109502, 12.99037, 16.604422], [9.909215, 8.49039, 15.047661], [8.109502, 12.99037, 13.4909], [8.712442, 9.872304, 16.605629], [9.310828, 11.599697, 15.047661], [8.712442, 9.872304, 13.489693], [21.918124, 14.028306, 16.604422], [6.917284, 9.526825, 15.047661], [21.918124, 14.028306, 13.4909], [22.517377, 10.914498, 16.604422], [23.11663, 12.644391, 15.047661], [22.517377, 10.914498, 13.4909]]}, "relaxed": {"symbols": ["H", "Si", "Si", "H", "H", "Si", "Si", "H", "H", "Si", "Si", "H", "H", "Si", "Si", "H", "H", "Si", "Si", "H", "H", "Si", "Si", "H", "H", "Si", "Si", "H", "H", "Si", "Si", "H", "H", "Si", "Si", "H", "H", "Si", "Si", "H", "H", "Si", "Si", "H", "H", "Si", "Si", "H", "H", "Si", "Si", "H", "H", "Si", "Si", "H", "H", "Si", "Si", "H", "H", "Si", "Si", "H", "H", "Si", "Si", "H", "H", "Si", "Si", "H", "H", "Si", "Si", "H", "S", "Mo", "S", "S", "Mo", "S", "S", "Mo", "S", "S", "W", "S", "S", "Mo", "S", "S", "Mo", "S", "S", "Mo", "S", "S", "W", "S", "S", "Mo", "S", "S", "Mo", "S", "S", "Mo", "S", "S", "W", "S", "S", "Mo", "S", "S", "Mo", "S", "S", "Mo", "S", "S", "W", "S", "S", "Mo", "S", "S", "Mo", "S", "S", "Mo", "S", "S", "W", "S", "S", "Mo", "S", "S", "Mo", "S", "S", "Mo", "S", "S", "W", "S", "S", "Mo", "S", "S", "Mo", "S", "S", "Mo", "S", "S", "W", "S"], "cell": [[16.804885, 0.0, 0.0], [8.402442, 14.553457, 0.0], [0.0, 0.0, 23.502113]], "positions": [[17.247208, 3.82985, 7.000297], [17.247422, 3.829974, 8.492531], [15.035575, 4.084596, 9.21609], [15.035188, 4.083727, 10.707316], [13.708986, 2.297685, 7.000225], [13.709433, 2.298348, 8.492408], [11.497227, 2.552681, 9.217795], [11.497244, 2.553025, 10.710247], [10.171602, 0.765941, 7.000009], [10.171236, 0.765507, 8.491861], [7.960631, 1.020539, 9.216157], [7.961305, 1.019947, 10.707504], [21.227027, 9.191505, 7.000151], [21.22773, 9.19162, 8.492213], [19.015623, 9.447683, 9.217243], [19.015192, 9.447476, 10.70958], [17.68968, 7.65958, 7.000214], [17.689658, 7.65968, 8.492423], [15.479721, 7.914877, 9.216089], [15.479856, 7.91524, 10.707756], [14.151496, 6.127767, 7.0002], [14.151144, 6.127443, 8.492328], [11.939984, 6.383683, 9.216324], [11.939586, 6.384574, 10.7076], [10.613626, 4.595806, 7.000295], [10.613881, 4.596142, 8.492529], [8.402812, 4.851174, 9.217332], [8.403041, 4.851251, 10.70998], [7.076001, 3.063869, 7.000298], [7.075849, 3.063463, 8.492525], [4.86488, 3.320798, 9.21643], [4.865325, 3.320813, 10.707909], [3.537758, 1.53218, 7.000312], [3.538216, 1.531618, 8.492627], [1.326137, 1.787787, 9.217567], [1.326307, 1.787674, 10.710089], [0.000117, -5.3e-05, 7.000175], [2e-06, -5.1e-05, 8.492263], [14.594005, 0.255213, 9.217381], [14.594374, 0.255767, 10.709737], [21.669429, 13.021815, 7.000252], [21.669275, 13.021656, 8.492407], [19.458595, 13.277849, 9.217789], [19.458461, 13.277738, 10.709994], [18.131557, 11.489714, 7.000361], [18.131418, 11.489873, 8.492772], [15.919729, 11.744222, 9.217452], [15.920068, 11.744092, 10.709742], [14.593646, 9.957614, 7.000271], [14.593553, 9.957227, 8.492495], [12.382155, 10.213487, 9.218121], [12.38262, 10.213519, 10.710588], [11.055842, 8.426016, 7.000078], [11.056336, 8.425758, 8.492048], [8.845338, 8.68025, 9.217321], [8.844865, 8.679894, 10.709509], [7.517835, 6.893611, 7.000351], [7.517614, 6.893811, 8.492674], [5.30626, 7.148943, 9.217418], [5.305691, 7.148512, 10.70952], [3.979982, 5.361885, 7.0], [3.979825, 5.362062, 8.491841], [18.574452, 5.616397, 9.218093], [18.574463, 5.61648, 10.710361], [15.035829, 13.78729, 7.000195], [15.035813, 13.787994, 8.492317], [12.82399, 14.042492, 9.216217], [12.823116, 14.042835, 10.70759], [11.498034, 12.255354, 7.000157], [11.497997, 12.255223, 8.49217], [9.287926, 12.510675, 9.217302], [9.287816, 12.510334, 10.709527], [7.960498, 10.723476, 7.000259], [7.959702, 10.723542, 8.492494], [22.553633, 10.978964, 9.215059], [22.554081, 10.979163, 10.705666], [20.113362, 8.832179, 16.500267], [5.107448, 4.332352, 14.943229], [20.115251, 8.83052, 13.386921], [3.911249, 5.7143, 16.501175], [4.509747, 7.441059, 14.943212], [3.910807, 5.713769, 13.381184], [17.117055, 9.870301, 16.500134], [18.920937, 5.368947, 14.942596], [17.116701, 9.870316, 13.384839], [17.716114, 6.756451, 16.500207], [18.315127, 8.486566, 14.942893], [17.714656, 6.757377, 13.386438], [14.110591, 10.911867, 16.500263], [15.910618, 6.411895, 14.945038], [14.111579, 10.911527, 13.384397], [14.713331, 7.793269, 16.502113], [15.312289, 9.52082, 14.943506], [14.710901, 7.793031, 13.389382], [11.114756, 11.948218, 16.499862], [12.918404, 7.447409, 14.94449], [11.115789, 11.949162, 13.383483], [11.714581, 8.83524, 16.500059], [12.313431, 10.564843, 14.942374], [11.713318, 8.833779, 13.385144], [15.311648, 4.673308, 16.500666], [0.306273, 0.174213, 14.942829], [15.312876, 4.676394, 13.390863], [15.915122, 1.555997, 16.501265], [16.513149, 3.283408, 14.943317], [15.914682, 1.555989, 13.383289], [12.315396, 5.712107, 16.500544], [14.119884, 1.210212, 14.943121], [12.316764, 5.710128, 13.389708], [12.915126, 2.598352, 16.499946], [13.514744, 4.32854, 14.944297], [12.916952, 2.598211, 13.386432], [9.309421, 6.753067, 16.50012], [11.109633, 2.253585, 14.94286], [9.309382, 6.752657, 13.384857], [9.912328, 3.635927, 16.501382], [10.511221, 5.362271, 14.943279], [9.913664, 3.635543, 13.382832], [6.312933, 7.791094, 16.500688], [8.117688, 3.290254, 14.943483], [6.314481, 7.792565, 13.387645], [6.912334, 4.676314, 16.500088], [7.511973, 6.407302, 14.943039], [6.911264, 4.677233, 13.385126], [10.509735, 0.516271, 16.500262], [20.712125, 10.569133, 14.944559], [10.509433, 0.517029, 13.384125], [19.515131, 11.950437, 16.501344], [20.11331, 13.678299, 14.943204], [19.515861, 11.949711, 13.384731], [7.514517, 1.55409, 16.500556], [17.720473, 11.605942, 14.942754], [7.512391, 1.555537, 13.391206], [16.515911, 12.993608, 16.500225], [8.71247, 0.17044, 14.943941], [16.516341, 12.995508, 13.385258], [4.509213, 2.595189, 16.500559], [14.711208, 12.648401, 14.943788], [4.507853, 2.593075, 13.391159], [13.513972, 14.030285, 16.501958], [5.709843, 1.204117, 14.945674], [13.515998, 14.029763, 13.390731], [18.316367, 3.6337, 16.500086], [11.718876, 13.68456, 14.943712], [18.317531, 3.634011, 13.38433], [2.110837, 0.51913, 16.500173], [2.710106, 2.248772, 14.943291], [2.111945, 0.51814, 13.385735], [8.109679, 12.990496, 16.500147], [9.909115, 8.490348, 14.942984], [8.107977, 12.991112, 13.385819], [8.713036, 9.872375, 16.501497], [9.310905, 11.600274, 14.943088], [8.71273, 9.875034, 13.386543], [21.917986, 14.02815, 16.500196], [6.917695, 9.527091, 14.945168], [21.915985, 14.026131, 13.387042], [22.516812, 10.915256, 16.500979], [23.116723, 12.644508, 14.944515], [22.517625, 10.914175, 13.393905]]}}, "run_times": ["r²SCAN+rVV10 relaxation of a free sheet in VASP, on 8×8 k-points (4 atoms): 206 s on 16 vCPUs (AMD EPYC).", "r²SCAN and HSE06 bands of a free sheet in VASP, on 12×12 k-points (4 atoms): 108 s on 16 vCPUs (Intel Xeon).", "r²SCAN bands of a free sheet with spin–orbit coupling in VASP, on 24×24 k-points (4 atoms): 93 s on 16 vCPUs (AMD EPYC).", "r²SCAN+rVV10 relaxation of a free sheet in VASP, on 5×5 k-points (12 atoms): 1,232 s on 16 vCPUs (AMD EPYC).", "r²SCAN and HSE06 bands of a free sheet in VASP, on 6×6 k-points (12 atoms): 206 s on 60 vCPUs (Intel Xeon).", "r²SCAN bands of a free sheet with spin–orbit coupling in VASP, on 6×6 k-points (12 atoms): 203 s on 60 vCPUs (Intel Xeon).", "r²SCAN+rVV10 search for the stack's spacing in VASP, on 2×2 k-points (160 atoms): 4,784 s on 60 vCPUs (Intel Xeon).", "r²SCAN+rVV10 relaxation of the stack in VASP, on 2×2 k-points (160 atoms): 2,232 s on 60 vCPUs (Intel Xeon).", "r²SCAN+rVV10 energy and dipole of the stack in VASP, on 2×2 k-points (160 atoms): 4,051 s on 60 vCPUs (Intel Xeon).", "r²SCAN+rVV10 energy and dipole of the stack's lower sheet in VASP, on 2×2 k-points (76 atoms): 430 s on 60 vCPUs (Intel Xeon).", "r²SCAN+rVV10 energy and dipole of the stack's upper sheet in VASP, on 2×2 k-points (84 atoms): 2,360 s on 60 vCPUs (AMD EPYC)."]}